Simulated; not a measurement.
{"formula": "La4SnAs2S", "space_group": "P2/m", "property": "relaxed structure and formation energy", "method": {"name": "r²SCAN+rVV10", "program": "dft"}, "notes": ["A learned potential took the relaxation's first steps, and DFT finished it. No distortion of lower symmetry was looked for, except any that an order of spins or orbitals brings, so the crystal may be unstable against one.", "The values with spin–orbit coupling rest on a further run, with no atom moved. All the others leave it out.", "The hull is built from a list of measured and predicted phases of these elements, in the same method. Most of those were relaxed by a learned potential and then loosely by DFT, which in a few left the potential's cell as it was.", "The states at the Fermi level are averaged over about 0.1 eV.", "A label such as La1 counts that element's sites, in the structure's order.", "Our list of phases has no other structure of this formula, so none was compared."], "values": {"formation_energy_eV_per_atom": -1.725, "energy_above_hull_meV_per_atom": 69, "cohesive_energy_eV_per_atom": 5.42, "band_gap_eV": 0.0, "states_at_fermi_level_per_eV_per_atom": 0.17, "unenhanced_sommerfeld_coefficient_mJ_per_K2_per_mol_of_atoms": 0.41, "density_g_per_cm3": 5.94, "volume_Å3_per_atom": 29.92, "magnetic_order": "none", "formation_energy_with_spin_orbit_eV_per_atom": -1.729, "band_gap_with_spin_orbit_eV": 0.0, "states_at_fermi_level_with_spin_orbit_per_eV_per_atom": 0.19, "dimensions_of_bonding": 3, "is_polar": false, "nearest_neighbours_Å": {"La–As": 3.04, "La–S": 3.1, "La–Sn": 3.16}, "neighbours": {"La1": "3 As (1 at 3.06 and 2 at 3.09 Å), 2 S at 3.12 Å and 1 Sn at 3.16 Å", "La2": "3 As (2 at 3.04 and 1 at 3.12 Å), 1 S at 3.10 Å and 2 Sn at 3.16 Å [LaAs₃S, with angles of 91, 92 and 177°]", "Sn": "6 La at 3.16 Å [octahedron]", "As1": "6 La (4 at 3.09 and 2 at 3.12 Å)", "As2": "6 La (4 at 3.04 and 2 at 3.06 Å)", "S": "6 La (2 at 3.10 and 4 at 3.12 Å)"}, "lowest_mixture_of_other_formulas": [{"formula": "La3As2S", "space_group": "Immm", "share_of_atoms": 0.75, "formation_energy_eV_per_atom": -2.078, "structure_is_from": "Alexandria"}, {"formula": "LaSn", "space_group": "Cmcm", "share_of_atoms": 0.25, "formation_energy_eV_per_atom": -0.943, "structure_is_from": "the Materials Project"}], "energy_above_that_mixture_meV_per_atom": 69}, "structure": {"cell": {"a": 7.606, "b": 4.37, "c": 7.629, "beta": 109.28}, "sites": [["La", "2m", 0.2524, 0, 0.7442], ["La", "2n", 0.2603, 0.5, 0.259], ["Sn", "1a", 0, 0, 0], ["As", "1f", 0, 0.5, 0.5], ["As", "1g", 0.5, 0, 0.5], ["S", "1e", 0.5, 0.5, 0]], "relaxed_in": "r²SCAN+rVV10", "before_relaxation": {"source": "a calculated one from the Alexandria database", "space_group": "P2/m", "cell": {"a": 7.64, "b": 4.363, "c": 7.66, "beta": 109.17}, "sites": [["La", "2m", 0.2533, 0, 0.7442], ["La", "2n", 0.2619, 0.5, 0.2602], ["Sn", "1a", 0, 0, 0], ["As", "1f", 0, 0.5, 0.5], ["As", "1g", 0.5, 0, 0.5], ["S", "1e", 0.5, 0.5, 0]]}}, "notes_on_the_results": {"notes": ["Through its 3 As and 2 S, La1 shares edges with 8 La, and corners with 9 La (La–As/S–La 92 to 180°). Through its 3 As and 1 S, La2 shares edges with 5 La, and corners with 10 La (La–As/S–La 92 to 180°). That count leaves out Sn.", "The formation energy is relative to double hcp La, grey Sn, grey As and orthorhombic S₈.", "No lower state came from starting with parallel or opposed spins.", "It has no gap, as the valence and conduction bands overlap, by at least 0.64 eV.", "With spin–orbit coupling it has no gap, as the valence and conduction bands overlap by at least 0.60 eV. Without it there is none, as they overlap by at least 0.64 eV. The two overlaps come from different k-points, so a change in them needn't all be the coupling's."], "on_the_method": {"known_error": "On compounds with a large volume per atom in our tests, it missed measured formation enthalpies by 0.06 eV per atom and volumes by 1.7% on average. Its competing phases and elements may have used any of our builds. Put on one zero, their energies agreed within 0.13 meV per atom in nine of ten, but about one magnetic run in fifty ended in another state."}}, "run_times": {"relaxation_and_ground_state": ["The learned potential PET-MAD, first guess at the structure, which DFT may not use (8 atoms): 14 s on 4 vCPUs (AMD EPYC).", "r²SCAN+rVV10 single point, 2 runs (8 atoms): 15 s (128 k-points, light settings) and 16 s (36 k-points, spin-polarised) on 4 vCPUs (AMD EPYC).", "r²SCAN+rVV10 single point, 8 runs: from 7 s (8 atoms, 128 k-points, spin-polarised, light settings) to 15 s (16 atoms, 64 k-points, spin-polarised, light settings) on 16 vCPUs, summing to 87 s.", "r²SCAN+rVV10 relaxation (8 atoms, 144 k-points, 5 steps): 14 s on 16 vCPUs (AMD EPYC).", "r²SCAN+rVV10 single point with band energies, 3 runs (8 atoms, 200 k-points): from 9 s (bands at 18 k-points) to 24 s (bands at 269 k-points) on 16 vCPUs, summing to 42 s.", "r²SCAN+rVV10 single point with density of states (8 atoms, 80 k-points, 640-point k-mesh for the density of states): 7 s on 16 vCPUs (AMD EPYC).", "r²SCAN+rVV10+SOC single point with density of states (8 atoms, 80 k-points, 640-point k-mesh for the density of states): 26 s on 16 vCPUs (AMD EPYC).", "r²SCAN+rVV10+SOC single point with band energies (8 atoms, 80 k-points, bands at 15 k-points): 17 s on 16 vCPUs (Intel Xeon).", "Together these used 54 vCPU-minutes."]}}